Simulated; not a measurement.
{"material": "In on InAlP₂(110)", "family": "semiconductors under one contact", "design": {"semiconductor": "InAlP2", "face": "(110)", "contact": "In"}, "name": "In on InAlP₂(110)", "semiconductor": "InAlP2", "semiconductor_face": "(110)", "contact": "In", "contact_structure": "body-centred tetragonal", "contact_space_group": "I4/mmm", "spin": "none, so any magnetic order is left out", "terminating_element": null, "segregated_element": null, "method": "Periodic cells of alternating semiconductor and contact, each with two interfaces and its own orientation of the contact, which takes the strain. The learned potential PET-MAD chose each cell's endings and arrangement. Our DFT code then relaxed all but the semiconductor's middle in r²SCAN (PAW, 480 eV). A barrier joins r²SCAN's Fermi level to the bulk's HSE06 band edges through the electrostatic potential in that middle, with spin–orbit coupling in the valence edge. It and the interface energy are means of the cell's two interfaces. The interface energy is against the bulk semiconductor and the strained contact, whose strain energy is the learned potential's, at the chemical potentials given, which are in the middle of any range that is left free, and against the pure element for any added atoms. That with no reservoir has each cell at the potentials that favour it least, of those that the two crystals allow with the difference between the two mixed elements held as given. A relaxation has settled once its forces are under 0.12 eV/Å and the next step promises under 0.03 eV, or once they are under 0.35 eV/Å and two steps have gained under 0.03 eV.", "check_against_measurements": {"summary": "The calculated electron barriers were compared with 84 published values, for cleanly laid metals and a few silicides on 16 semiconductors, and their difference between two semiconductors under one contact was 0.42 eV off (root mean square), or 0.38 eV without two partly finished cases. Diamond, SiC, GaN and ZnO were then set aside, as their barriers had been 0.6 to 1.2 eV off in separate checks of changing the contact, and on the other eleven it was 0.30 eV off, against 0.58 eV for predicting none, with barriers that were 0.16 eV too low on average, and nearly 0.4 eV on ZnS, ZnTe and CdTe. The difference between two contacts on one III–V crystal was worse than predicting none, and so was that between two nitrides or other such compounds on Si or Ge. On Ge, counting a later comparison, six of the seven contacts that were calculated under 0.35 eV measure 0.49 to 0.60. The ordered alloys, InAs, GaSb, AlSb, AlP, BP, BAs, BeTe, CdSe, the polar faces of CdS, compound contacts on any of these but Si and Ge, hole barriers, interface energies and the effect of changing the face are unchecked.", "properties": {"electron barrier": {"bar": "missed, with an error in a change of 0.42 eV, against a bar of 0.40 and 1.50 for predicting no change, once two partly finished cases are counted", "least_change_taken_as_resolved": "0.45 eV"}}, "failed": {"a barrier's change between two contacts on one III–V crystal": "an error in a change of 0.22 eV, against a bar of 0.40 and 0.17 for predicting no change", "a barrier's change between two nitrides or other such compounds on Si or Ge": "an error in a change of 0.36 eV, against a bar of 0.40 and 0.26 for predicting no change"}}, "notes": ["every interface is clean and at 0 K; the search lets the outer 3 to 4 Å of each crystal mix, which for a reactive metal can take up most or all of the contact, as that may be only 11 Å thick", "the search is short and can miss the lowest arrangement, and the barriers have no image lowering or band bending", "the k-mesh is shifted to leave out the zone's centre, so states at a band's very edge aren't sampled; a negative barrier means that the Fermi level lies in the band, and its size is rough", "VASP supplied the band edges' small steps from the k-mesh to the true extrema, and the spin–orbit shift", "the two mixed elements' chemical potentials differ as the energies of formation of InP and AlP do, or as nearly as the contact allows", "InAlP₂ is an ordered crystal, which stands for the alloy with equal parts"], "caution": "Some of these results are doubtful; see the notes after them.", "electron_barrier_eV": 1.25, "hole_barrier_eV": 0.98, "hse06_band_gap_eV": 2.23, "interface_energy_J_per_m2": 0.41, "interface_energy_with_no_reservoir_J_per_m2": 0.41, "values_are": "means over the cells", "cells_without_a_result": 0, "barrier_standard_error_eV": 0.07, "barrier_standard_error_is": "from the 0.14 eV by which such a contact's cells usually scatter", "chemical_potentials_against_the_elements_eV": {"In": 0.0, "Al": -0.74, "P": -0.73}, "cells": [{"contact_face": "(110)", "contact_strains_percent": [5.1, -5.2], "area_angstrom2": 68.5, "formula": "Al18In57P39", "electron_barrier_eV": 1.3, "hole_barrier_eV": 0.93, "interface_energy_J_per_m2": 0.41, "rough_electron_barriers_at_the_semiconductors_upper_and_lower_faces_from_the_field_in_its_middle_eV": [1.35, 1.25], "k_mesh": [4, 4, 1], "largest_force_eV_per_angstrom": 0.096, "relaxation_settled": true, "thickest_mixed_layer_angstrom": 0.0, "contact_atoms": 35, "contact_atoms_over_3.6_angstrom_from_the_semiconductors": 24, "structure_from_the_learned_potential": {"lattice_angstrom": [[4.012, 5.692, 0.0], [-8.024, 5.692, 0.0], [2.971, -3.271, 40.868]], "species": ["In", "In", "In", "In", "In", "In", "In", "In", "In", "In", "In", "In", "In", "In", "In", "In", "P", "P", "P", "P", "P", "P", "Al", "Al", "Al", "In", "In", "In", "P", "P", "P", "Al", "P", "Al", "P", "Al", "P", "In", "In", "In", "P", "P", "P", "Al", "P", "Al", "P", "Al", "P", "In", "In", "In", "P", "P", "P", "Al", "P", "Al", "P", "Al", "P", "In", "In", "In", "P", "P", "P", "Al", "P", "Al", "P", "Al", "P", "P", "P", "P", "In", "In", "In", "Al", "Al", "Al", "P", "P", "P", "P", "P", "P", "In", "In", "In", "In", "In", "In", "In", "In", "In", "In", "In", "In", "In", "In", "In", "In", "In", "In", "In", "In", "In", "In", "In", "In", "In", "In"], "cartesian_positions_angstrom": [[-5.404, 7.623, -17.849], [2.165, 7.53, -17.628], [-2.464, 7.018, -17.597], [-0.542, 4.583, -17.398], [-0.957, 9.919, -16.644], [-7.65, 5.702, -16.755], [2.082, 4.091, -15.764], [-1.881, 7.715, -14.814], [1.266, 7.996, -14.941], [-5.753, 7.015, -14.694], [-3.414, 5.251, -14.257], [-0.213, 5.339, -14.336], [-0.508, 0.453, -13.837], [-2.018, 8.636, -12.179], [-6.002, 8.457, -12.139], [-1.933, 2.72, -12.047], [0.026, 4.332, -11.978], [-3.92, 4.332, -11.904], [-4.067, 10.119, -11.954], [-2.002, 7.038, -10.139], [-6.011, 6.95, -10.068], [2.012, 6.936, -9.996], [-0.021, 5.698, -10.039], [-3.974, 5.708, -10.003], [-4.01, 11.35, -9.956], [-1.984, 8.519, -8.058], [-6.024, 8.525, -8.055], [-2.01, 2.852, -8.025], [-0.004, 4.403, -8.032], [-4.006, 4.408, -8.011], [-4.0, 10.053, -7.982], [-4.012, 5.692, -6.018], [-2.006, 6.986, -6.018], [-8.024, 5.692, -6.018], [-6.018, 6.986, -6.018], [0.0, 5.692, -6.018], [2.006, 6.986, -6.018], [-2.006, 8.538, -4.012], [2.006, 2.846, -4.012], [-2.006, 2.846, -4.012], [-4.012, 4.398, -4.012], [-4.012, 10.09, -4.012], [0.0, 4.398, -4.012], [-4.012, 5.692, -2.006], [-2.006, 6.986, -2.006], [-8.024, 5.692, -2.006], [-6.018, 6.986, -2.006], [0.0, 5.692, -2.006], [2.006, 6.986, -2.006], [-2.006, 8.538, 0.0], [2.006, 2.846, 0.0], [-2.006, 2.846, 0.0], [-4.012, 4.398, 0.0], [-4.012, 10.09, 0.0], [0.0, 4.398, 0.0], [-4.012, 5.692, 2.006], [-2.006, 6.986, 2.006], [-8.024, 5.692, 2.006], [-6.018, 6.986, 2.006], [0.0, 5.692, 2.006], [2.006, 6.986, 2.006], [-2.006, 8.538, 4.012], [2.006, 2.846, 4.012], [-2.006, 2.846, 4.012], [-4.012, 4.398, 4.012], [-4.012, 10.09, 4.012], [0.0, 4.398, 4.012], [-4.012, 5.692, 6.018], [-2.006, 6.986, 6.018], [-8.024, 5.692, 6.018], [-6.018, 6.986, 6.018], [0.0, 5.692, 6.018], [2.006, 6.986, 6.018], [-4.011, 10.064, 7.991], [-0.008, 4.383, 8.007], [-4.019, 4.399, 8.009], [-2.02, 2.842, 8.039], [-2.003, 8.52, 8.059], [-6.023, 8.514, 8.064], [-4.024, 11.354, 9.98], [-0.025, 5.668, 10.008], [-3.994, 5.682, 10.01], [1.996, 6.951, 10.023], [-6.02, 6.952, 10.087], [-2.013, 7.003, 10.112], [-0.039, 4.353, 11.978], [-3.965, 4.286, 11.916], [-4.056, 10.112, 11.974], [-6.027, 8.506, 12.13], [-2.049, 8.551, 12.174], [-1.991, 2.674, 12.165], [3.433, 6.16, 13.849], [0.41, 6.089, 13.846], [-3.746, 5.474, 14.17], [-6.08, 7.244, 14.737], [-1.937, 7.679, 14.891], [2.124, 4.41, 15.884], [-3.08, 3.023, 15.881], [-0.947, 5.167, 16.483], [-5.807, 4.678, 16.507], [0.074, 2.151, 17.049], [-3.99, 8.031, 17.11], [-4.03, 10.72, 18.713], [-1.388, 7.72, 18.986], [1.414, 6.621, 17.958], [-5.844, 7.136, 19.479], [-3.378, 5.174, 18.393], [0.289, 4.155, 19.474], [2.874, 3.831, 21.296], [-3.02, 7.146, 21.63], [0.066, 6.342, 21.666], [-0.279, 1.111, 21.716], [-4.95, 4.518, 21.004], [-2.337, 2.874, 20.266]]}, "structure_relaxed_in_r2scan": {"lattice_angstrom": [[4.012, 5.692, 0.0], [-8.024, 5.692, 0.0], [2.523, -3.226, 40.972]], "species": ["In", "In", "In", "In", "In", "In", "In", "In", "In", "In", "In", "In", "In", "In", "In", "In", "P", "P", "P", "P", "P", "P", "Al", "Al", "Al", "In", "In", "In", "P", "P", "P", "Al", "P", "Al", "P", "Al", "P", "In", "In", "In", "P", "P", "P", "Al", "P", "Al", "P", "Al", "P", "In", "In", "In", "P", "P", "P", "Al", "P", "Al", "P", "Al", "P", "In", "In", "In", "P", "P", "P", "Al", "P", "Al", "P", "Al", "P", "P", "P", "P", "In", "In", "In", "Al", "Al", "Al", "P", "P", "P", "P", "P", "P", "In", "In", "In", "In", "In", "In", "In", "In", "In", "In", "In", "In", "In", "In", "In", "In", "In", "In", "In", "In", "In", "In", "In", "In", "In", "In"], "cartesian_positions_angstrom": [[-5.39, 7.527, -17.88], [2.146, 7.622, -17.641], [-2.494, 6.914, -17.545], [-0.4, 4.579, -17.527], [-0.612, 10.056, -16.739], [-7.604, 5.647, -16.81], [2.09, 4.096, -15.75], [-1.806, 7.773, -14.882], [1.29, 7.945, -14.928], [-5.742, 7.037, -14.733], [-3.384, 5.305, -14.182], [-0.213, 5.334, -14.332], [-0.449, 0.401, -13.884], [-2.062, 8.602, -12.187], [-6.063, 8.447, -12.131], [-2.013, 2.722, -12.051], [-0.033, 4.311, -11.97], [-3.988, 4.32, -11.874], [-4.11, 10.088, -11.962], [-2.024, 7.023, -10.131], [-6.04, 6.944, -10.062], [1.984, 6.921, -10.012], [-0.048, 5.675, -10.027], [-4.002, 5.702, -9.98], [-4.034, 11.334, -9.962], [-1.999, 8.512, -8.06], [-6.042, 8.52, -8.054], [-2.023, 2.838, -8.036], [-0.021, 4.391, -8.021], [-4.017, 4.394, -8.001], [-4.016, 10.048, -7.983], [-4.012, 5.692, -6.018], [-2.006, 6.986, -6.018], [-8.024, 5.692, -6.018], [-6.018, 6.986, -6.018], [0.0, 5.692, -6.018], [2.006, 6.986, -6.018], [-2.006, 8.538, -4.012], [2.006, 2.846, -4.012], [-2.006, 2.846, -4.012], [-4.012, 4.398, -4.012], [-4.012, 10.09, -4.012], [0.0, 4.398, -4.012], [-4.012, 5.692, -2.006], [-2.006, 6.986, -2.006], [-8.024, 5.692, -2.006], [-6.018, 6.986, -2.006], [0.0, 5.692, -2.006], [2.006, 6.986, -2.006], [-2.006, 8.538, 0.0], [2.006, 2.846, 0.0], [-2.006, 2.846, 0.0], [-4.012, 4.398, 0.0], [-4.012, 10.09, 0.0], [0.0, 4.398, 0.0], [-4.012, 5.692, 2.006], [-2.006, 6.986, 2.006], [-8.024, 5.692, 2.006], [-6.018, 6.986, 2.006], [0.0, 5.692, 2.006], [2.006, 6.986, 2.006], [-2.006, 8.538, 4.012], [2.006, 2.846, 4.012], [-2.006, 2.846, 4.012], [-4.012, 4.398, 4.012], [-4.012, 10.09, 4.012], [0.0, 4.398, 4.012], [-4.012, 5.692, 6.018], [-2.006, 6.986, 6.018], [-8.024, 5.692, 6.018], [-6.018, 6.986, 6.018], [0.0, 5.692, 6.018], [2.006, 6.986, 6.018], [-3.982, 10.054, 7.986], [0.025, 4.375, 8.005], [-3.987, 4.386, 8.002], [-1.988, 2.835, 8.039], [-1.974, 8.511, 8.06], [-5.992, 8.508, 8.06], [-3.978, 11.34, 9.97], [0.028, 5.651, 10.007], [-3.948, 5.666, 10.0], [2.044, 6.942, 10.018], [-5.973, 6.939, 10.073], [-1.962, 6.981, 10.1], [0.047, 4.338, 11.992], [-3.882, 4.27, 11.917], [-3.971, 10.085, 11.961], [-5.936, 8.483, 12.113], [-1.965, 8.535, 12.158], [-1.895, 2.657, 12.169], [3.557, 6.131, 13.842], [0.518, 6.088, 13.847], [-3.68, 5.52, 14.143], [-5.984, 7.277, 14.751], [-1.798, 7.734, 14.914], [2.278, 4.428, 15.919], [-2.961, 3.076, 15.807], [-0.939, 5.332, 16.456], [-5.766, 4.744, 16.552], [0.055, 2.345, 16.881], [-3.89, 7.999, 17.131], [-4.089, 10.55, 18.802], [-1.614, 7.655, 19.373], [1.561, 6.668, 17.872], [-6.055, 7.318, 19.34], [-3.356, 5.167, 18.451], [-0.02, 4.322, 19.412], [2.422, 3.88, 21.403], [-3.219, 7.245, 21.928], [-0.003, 6.303, 21.835], [-0.424, 1.151, 21.441], [-5.24, 4.713, 21.046], [-2.675, 2.837, 20.182]]}}, {"contact_face": "(103)", "contact_strains_percent": [4.1, -1.0], "area_angstrom2": 91.3, "formula": "Al24In69P52", "electron_barrier_eV": 1.23, "hole_barrier_eV": 1.01, "interface_energy_J_per_m2": 0.41, "k_mesh": [4, 4, 1], "largest_force_eV_per_angstrom": 0.068, "relaxation_settled": true, "thickest_mixed_layer_angstrom": 0.0, "contact_atoms": 41, "contact_atoms_over_3.6_angstrom_from_the_semiconductors": 25, "structure_from_the_learned_potential": {"lattice_angstrom": [[8.024, 5.692, 0.0], [-8.024, 5.692, 0.0], [-3.865, 0.898, 38.507]], "species": ["In", "In", "In", "In", "In", "In", "In", "In", "In", "In", "In", "In", "In", "In", "In", "In", "In", "P", "P", "P", "P", "P", "P", "P", "P", "Al", "Al", "Al", "Al", "In", "In", "In", "In", "P", "P", "P", "P", "Al", "P", "Al", "P", "Al", "P", "Al", "P", "In", "In", "In", "In", "P", "P", "P", "P", "Al", "P", "Al", "P", "Al", "P", "Al", "P", "In", "In", "In", "In", "P", "P", "P", "P", "Al", "P", "Al", "P", "Al", "P", "Al", "P", "In", "In", "In", "In", "P", "P", "P", "P", "Al", "P", "Al", "P", "Al", "P", "Al", "P", "P", "P", "P", "P", "In", "In", "In", "In", "Al", "Al", "Al", "Al", "P", "P", "P", "P", "P", "P", "P", "P", "In", "In", "In", "In", "In", "In", "In", "In", "In", "In", "In", "In", "In", "In", "In", "In", "In", "In", "In", "In", "In", "In", "In", "In", "In", "In", "In", "In", "In", "In", "In", "In"], "cartesian_positions_angstrom": [[-0.317, 10.262, -16.196], [-5.039, 4.874, -16.363], [4.457, 3.406, -16.43], [1.08, 3.8, -16.552], [-1.898, 4.422, -16.056], [2.017, 8.014, -15.069], [-1.282, 7.734, -14.896], [5.296, 7.548, -14.969], [-5.848, 7.398, -14.836], [0.467, 5.495, -14.163], [3.517, 5.322, -14.325], [-3.463, 5.978, -13.87], [7.724, 6.216, -13.747], [2.002, 8.62, -12.25], [-2.043, 8.496, -12.143], [-1.934, 2.731, -12.157], [1.984, 2.691, -12.061], [3.966, 4.322, -11.976], [0.031, 4.332, -11.929], [-3.92, 4.354, -11.941], [-0.047, 10.105, -11.922], [2.016, 7.042, -10.174], [-1.992, 6.988, -10.07], [6.015, 6.967, -10.047], [-6.006, 6.905, -10.007], [0.027, 5.717, -10.024], [3.992, 5.696, -10.047], [-3.969, 5.658, -9.969], [-0.019, 11.348, -9.933], [2.016, 8.506, -8.069], [2.011, 2.838, -8.041], [-2.024, 8.535, -8.04], [-1.99, 2.842, -8.041], [0.016, 4.41, -8.026], [4.0, 4.412, -8.03], [-4.002, 4.372, -7.988], [0.003, 10.048, -7.968], [-4.012, 5.692, -6.018], [2.006, 6.986, -6.018], [-8.024, 5.692, -6.018], [-2.006, 6.986, -6.018], [0.0, 5.692, -6.018], [6.018, 6.986, -6.018], [4.012, 5.692, -6.018], [-6.018, 6.986, -6.018], [2.006, 8.538, -4.012], [-2.006, 8.538, -4.012], [-2.006, 2.846, -4.012], [2.006, 2.846, -4.012], [-4.012, 4.398, -4.012], [0.0, 10.09, -4.012], [0.0, 4.398, -4.012], [4.012, 4.398, -4.012], [-4.012, 5.692, -2.006], [2.006, 6.986, -2.006], [-8.024, 5.692, -2.006], [-2.006, 6.986, -2.006], [0.0, 5.692, -2.006], [6.018, 6.986, -2.006], [4.012, 5.692, -2.006], [-6.018, 6.986, -2.006], [2.006, 8.538, 0.0], [-2.006, 8.538, 0.0], [-2.006, 2.846, 0.0], [2.006, 2.846, 0.0], [-4.012, 4.398, 0.0], [0.0, 10.09, 0.0], [0.0, 4.398, 0.0], [4.012, 4.398, 0.0], [-4.012, 5.692, 2.006], [2.006, 6.986, 2.006], [-8.024, 5.692, 2.006], [-2.006, 6.986, 2.006], [0.0, 5.692, 2.006], [6.018, 6.986, 2.006], [4.012, 5.692, 2.006], [-6.018, 6.986, 2.006], [2.006, 8.538, 4.012], [-2.006, 8.538, 4.012], [-2.006, 2.846, 4.012], [2.006, 2.846, 4.012], [-4.012, 4.398, 4.012], [0.0, 10.09, 4.012], [0.0, 4.398, 4.012], [4.012, 4.398, 4.012], [-4.012, 5.692, 6.018], [2.006, 6.986, 6.018], [-8.024, 5.692, 6.018], [-2.006, 6.986, 6.018], [0.0, 5.692, 6.018], [6.018, 6.986, 6.018], [4.012, 5.692, 6.018], [-6.018, 6.986, 6.018], [-4.028, 4.384, 8.006], [-0.006, 4.346, 7.957], [-0.003, 10.101, 8.024], [4.017, 4.394, 8.016], [2.017, 2.826, 8.059], [-2.008, 8.534, 8.037], [1.995, 8.524, 8.049], [-2.028, 2.817, 8.068], [-4.065, 5.662, 10.002], [-0.004, 5.644, 9.913], [-0.013, 11.418, 10.015], [4.044, 5.657, 10.03], [-2.026, 6.911, 10.003], [-6.027, 7.022, 10.135], [2.013, 6.918, 10.033], [6.001, 7.018, 10.154], [-4.116, 4.345, 11.97], [-0.018, 4.375, 11.882], [-0.004, 9.998, 11.888], [4.104, 4.309, 11.991], [2.028, 2.865, 12.224], [1.952, 8.379, 12.126], [-2.058, 2.867, 12.243], [-1.955, 8.362, 12.088], [-4.774, 5.821, 13.971], [-0.132, 6.261, 13.601], [-0.077, 11.213, 14.128], [4.699, 5.602, 14.153], [1.44, 2.339, 15.036], [2.362, 7.156, 14.84], [-1.643, 2.321, 15.052], [-2.512, 7.371, 14.958], [1.817, 9.776, 16.12], [-3.134, 4.548, 16.353], [3.392, 4.152, 16.557], [0.152, 4.909, 16.233], [-1.382, 9.676, 16.346], [-2.091, 0.949, 17.66], [1.492, 0.999, 17.685], [2.935, 7.309, 17.822], [-3.475, 7.224, 18.039], [-0.208, 7.378, 18.037], [-1.752, 4.658, 19.051], [1.509, 4.606, 19.053], [-5.124, 4.455, 19.397], [4.648, 4.324, 19.569], [-0.225, 10.149, 19.447], [-1.784, 7.411, 20.816], [1.456, 7.22, 20.801], [-5.26, 7.674, 20.644], [4.68, 7.712, 20.47], [-0.265, 2.095, 19.904]]}, "structure_relaxed_in_r2scan": {"lattice_angstrom": [[8.024, 5.692, 0.0], [-8.024, 5.692, 0.0], [-3.952, 0.527, 38.737]], "species": ["In", "In", "In", "In", "In", "In", "In", "In", "In", "In", "In", "In", "In", "In", "In", "In", "In", "P", "P", "P", "P", "P", "P", "P", "P", "Al", "Al", "Al", "Al", "In", "In", "In", "In", "P", "P", "P", "P", "Al", "P", "Al", "P", "Al", "P", "Al", "P", "In", "In", "In", "In", "P", "P", "P", "P", "Al", "P", "Al", "P", "Al", "P", "Al", "P", "In", "In", "In", "In", "P", "P", "P", "P", "Al", "P", "Al", "P", "Al", "P", "Al", "P", "In", "In", "In", "In", "P", "P", "P", "P", "Al", "P", "Al", "P", "Al", "P", "Al", "P", "P", "P", "P", "P", "In", "In", "In", "In", "Al", "Al", "Al", "Al", "P", "P", "P", "P", "P", "P", "P", "P", "In", "In", "In", "In", "In", "In", "In", "In", "In", "In", "In", "In", "In", "In", "In", "In", "In", "In", "In", "In", "In", "In", "In", "In", "In", "In", "In", "In", "In", "In", "In", "In"], "cartesian_positions_angstrom": [[-0.306, 10.456, -16.143], [-5.161, 4.848, -16.434], [4.414, 3.544, -16.518], [1.013, 3.814, -16.642], [-2.009, 4.566, -16.219], [1.955, 7.967, -15.078], [-1.28, 7.74, -15.003], [5.327, 7.566, -15.136], [-5.873, 7.389, -14.92], [0.408, 5.451, -14.19], [3.539, 5.371, -14.236], [-3.464, 6.033, -13.888], [7.727, 6.31, -13.623], [2.022, 8.599, -12.242], [-2.042, 8.449, -12.183], [-1.929, 2.708, -12.157], [1.971, 2.662, -12.08], [3.959, 4.282, -11.944], [0.032, 4.326, -11.933], [-3.9, 4.35, -11.983], [-0.056, 10.071, -11.938], [2.019, 7.034, -10.161], [-1.99, 6.981, -10.074], [6.012, 6.951, -10.041], [-6.007, 6.882, -10.018], [0.029, 5.711, -10.017], [3.989, 5.678, -10.025], [-3.96, 5.637, -9.982], [-0.021, 11.321, -9.939], [2.017, 8.503, -8.068], [2.011, 2.822, -8.053], [-2.023, 8.522, -8.049], [-1.99, 2.833, -8.044], [0.016, 4.395, -8.024], [4.0, 4.392, -8.017], [-4.001, 4.364, -7.989], [0.0, 10.038, -7.965], [-4.012, 5.692, -6.018], [2.006, 6.986, -6.018], [-8.024, 5.692, -6.018], [-2.006, 6.986, -6.018], [0.0, 5.692, -6.018], [6.018, 6.986, -6.018], [4.012, 5.692, -6.018], [-6.018, 6.986, -6.018], [2.006, 8.538, -4.012], [-2.006, 8.538, -4.012], [-2.006, 2.846, -4.012], [2.006, 2.846, -4.012], [-4.012, 4.398, -4.012], [0.0, 10.09, -4.012], [0.0, 4.398, -4.012], [4.012, 4.398, -4.012], [-4.012, 5.692, -2.006], [2.006, 6.986, -2.006], [-8.024, 5.692, -2.006], [-2.006, 6.986, -2.006], [0.0, 5.692, -2.006], [6.018, 6.986, -2.006], [4.012, 5.692, -2.006], [-6.018, 6.986, -2.006], [2.006, 8.538, 0.0], [-2.006, 8.538, 0.0], [-2.006, 2.846, 0.0], [2.006, 2.846, 0.0], [-4.012, 4.398, 0.0], [0.0, 10.09, 0.0], [0.0, 4.398, 0.0], [4.012, 4.398, 0.0], [-4.012, 5.692, 2.006], [2.006, 6.986, 2.006], [-8.024, 5.692, 2.006], [-2.006, 6.986, 2.006], [0.0, 5.692, 2.006], [6.018, 6.986, 2.006], [4.012, 5.692, 2.006], [-6.018, 6.986, 2.006], [2.006, 8.538, 4.012], [-2.006, 8.538, 4.012], [-2.006, 2.846, 4.012], [2.006, 2.846, 4.012], [-4.012, 4.398, 4.012], [0.0, 10.09, 4.012], [0.0, 4.398, 4.012], [4.012, 4.398, 4.012], [-4.012, 5.692, 6.018], [2.006, 6.986, 6.018], [-8.024, 5.692, 6.018], [-2.006, 6.986, 6.018], [0.0, 5.692, 6.018], [6.018, 6.986, 6.018], [4.012, 5.692, 6.018], [-6.018, 6.986, 6.018], [-4.03, 4.379, 7.997], [-0.003, 4.34, 7.953], [-0.002, 10.095, 8.02], [4.021, 4.384, 8.004], [2.021, 2.825, 8.054], [-2.001, 8.53, 8.038], [1.996, 8.522, 8.046], [-2.028, 2.823, 8.057], [-4.061, 5.66, 9.989], [0.0, 5.627, 9.917], [-0.01, 11.424, 10.002], [4.052, 5.656, 10.005], [-2.018, 6.904, 9.996], [-6.024, 7.023, 10.118], [2.015, 6.913, 10.023], [6.005, 7.028, 10.128], [-4.113, 4.362, 11.971], [-0.005, 4.373, 11.914], [-0.013, 10.016, 11.89], [4.115, 4.313, 11.97], [2.04, 2.845, 12.231], [1.951, 8.409, 12.089], [-2.057, 2.862, 12.237], [-1.951, 8.356, 12.081], [-4.749, 5.945, 13.918], [-0.049, 6.355, 13.532], [-0.052, 11.228, 14.138], [4.753, 5.789, 13.981], [1.432, 2.474, 15.13], [2.401, 7.312, 14.879], [-1.593, 2.383, 15.115], [-2.439, 7.399, 15.001], [1.894, 9.972, 16.172], [-3.058, 4.693, 16.376], [3.25, 4.595, 16.428], [0.087, 5.273, 16.324], [-1.521, 9.782, 16.448], [-2.24, 1.026, 17.724], [1.516, 1.144, 17.806], [2.736, 7.322, 17.969], [-3.378, 7.254, 18.228], [-0.261, 7.479, 18.453], [-1.721, 4.562, 19.13], [1.557, 4.258, 19.056], [-5.059, 4.457, 19.39], [4.678, 4.271, 19.736], [-0.165, 10.301, 19.493], [-1.658, 6.956, 21.143], [1.497, 6.733, 20.921], [-5.151, 7.447, 20.77], [4.591, 7.475, 20.517], [-0.329, 1.972, 20.08]]}}, {"contact_face": "(110)", "contact_strains_percent": [5.3, -5.5], "area_angstrom2": 68.5, "formula": "Al18In59P39", "electron_barrier_eV": 1.2, "hole_barrier_eV": 1.03, "interface_energy_J_per_m2": 0.4, "k_mesh": [4, 4, 1], "largest_force_eV_per_angstrom": 0.048, "relaxation_settled": true, "thickest_mixed_layer_angstrom": 0.0, "contact_atoms": 36, "contact_atoms_over_3.6_angstrom_from_the_semiconductors": 23, "structure_from_the_learned_potential": {"lattice_angstrom": [[4.012, 5.692, 0.0], [-8.024, 5.692, 0.0], [0.245, -2.507, 41.448]], "species": ["In", "In", "In", "In", "In", "In", "In", "In", "In", "In", "In", "In", "In", "In", "In", "In", "P", "P", "P", "P", "P", "P", "Al", "Al", "Al", "In", "In", "In", "P", "P", "P", "Al", "P", "Al", "P", "Al", "P", "In", "In", "In", "P", "P", "P", "Al", "P", "Al", "P", "Al", "P", "In", "In", "In", "P", "P", "P", "Al", "P", "Al", "P", "Al", "P", "In", "In", "In", "P", "P", "P", "Al", "P", "Al", "P", "Al", "P", "P", "P", "P", "In", "In", "In", "Al", "Al", "Al", "P", "P", "P", "P", "P", "P", "In", "In", "In", "In", "In", "In", "In", "In", "In", "In", "In", "In", "In", "In", "In", "In", "In", "In", "In", "In", "In", "In", "In", "In", "In", "In", "In", "In"], "cartesian_positions_angstrom": [[-0.762, 7.483, -17.546], [-6.625, 6.848, -17.892], [2.179, 6.42, -17.609], [-4.756, 9.306, -16.659], [0.07, 4.183, -16.861], [-2.931, 4.897, -16.346], [-6.004, 4.47, -15.782], [-1.8, 2.352, -15.066], [1.385, 1.967, -14.886], [-1.741, 7.333, -14.763], [0.462, 5.597, -14.11], [3.485, 5.41, -14.211], [-4.272, 6.145, -13.81], [-2.008, 2.879, -12.218], [-1.991, 8.504, -12.138], [-5.956, 8.404, -12.079], [-4.006, 10.032, -11.94], [0.076, 4.312, -11.914], [-4.018, 4.409, -11.944], [2.013, 7.014, -10.144], [-1.99, 6.97, -10.081], [-6.01, 6.932, -10.016], [-4.027, 11.377, -10.008], [0.027, 5.693, -10.008], [-3.994, 5.671, -9.959], [-1.99, 2.823, -8.064], [-2.002, 8.525, -8.051], [-6.02, 8.536, -8.032], [-4.016, 10.081, -8.014], [0.005, 4.399, -8.016], [-3.994, 4.369, -7.986], [-4.012, 5.692, -6.018], [-2.006, 6.986, -6.018], [-8.024, 5.692, -6.018], [-6.018, 6.986, -6.018], [0.0, 5.692, -6.018], [2.006, 6.986, -6.018], [-2.006, 8.538, -4.012], [2.006, 2.846, -4.012], [-2.006, 2.846, -4.012], [-4.012, 4.398, -4.012], [-4.012, 10.09, -4.012], [0.0, 4.398, -4.012], [-4.012, 5.692, -2.006], [-2.006, 6.986, -2.006], [-8.024, 5.692, -2.006], [-6.018, 6.986, -2.006], [0.0, 5.692, -2.006], [2.006, 6.986, -2.006], [-2.006, 8.538, 0.0], [2.006, 2.846, 0.0], [-2.006, 2.846, 0.0], [-4.012, 4.398, 0.0], [-4.012, 10.09, 0.0], [0.0, 4.398, 0.0], [-4.012, 5.692, 2.006], [-2.006, 6.986, 2.006], [-8.024, 5.692, 2.006], [-6.018, 6.986, 2.006], [0.0, 5.692, 2.006], [2.006, 6.986, 2.006], [-2.006, 8.538, 4.012], [2.006, 2.846, 4.012], [-2.006, 2.846, 4.012], [-4.012, 4.398, 4.012], [-4.012, 10.09, 4.012], [0.0, 4.398, 4.012], [-4.012, 5.692, 6.018], [-2.006, 6.986, 6.018], [-8.024, 5.692, 6.018], [-6.018, 6.986, 6.018], [0.0, 5.692, 6.018], [2.006, 6.986, 6.018], [-4.01, 10.057, 7.983], [-0.019, 4.394, 8.03], [-4.016, 4.396, 7.997], [-2.022, 2.834, 8.042], [-6.036, 8.529, 8.047], [-1.996, 8.519, 8.056], [-4.012, 11.365, 9.951], [-0.045, 5.657, 10.06], [-4.01, 5.693, 9.982], [1.984, 6.919, 10.023], [-6.026, 6.974, 10.069], [-2.017, 7.006, 10.112], [-4.05, 10.063, 11.908], [-3.959, 4.314, 11.879], [-0.032, 4.361, 12.05], [-1.964, 2.719, 12.065], [-6.062, 8.503, 12.121], [-2.032, 8.554, 12.168], [-0.207, 0.311, 13.857], [-0.683, 4.985, 14.554], [-3.59, 5.774, 13.947], [-5.84, 7.312, 14.746], [1.389, 7.394, 14.761], [-1.547, 7.908, 14.914], [2.092, 4.387, 15.784], [-6.696, 4.657, 16.261], [0.589, 9.868, 16.563], [-0.28, 4.359, 17.673], [-2.07, 6.917, 17.635], [2.067, 7.246, 17.665], [-4.994, 7.216, 17.568], [-5.679, 4.659, 19.225], [-2.903, 7.853, 20.494], [0.589, 1.808, 19.25], [3.155, 4.4, 18.696], [-2.708, 4.213, 19.72], [0.069, 6.856, 19.814], [-5.553, 7.167, 21.728], [-4.262, 11.166, 21.499], [0.837, 4.276, 21.102], [2.432, 8.123, 22.099], [-3.313, 5.106, 22.589], [-0.67, 7.737, 22.659]]}, "structure_relaxed_in_r2scan": {"lattice_angstrom": [[4.012, 5.692, 0.0], [-8.024, 5.692, 0.0], [0.347, -2.305, 41.558]], "species": ["In", "In", "In", "In", "In", "In", "In", "In", "In", "In", "In", "In", "In", "In", "In", "In", "P", "P", "P", "P", "P", "P", "Al", "Al", "Al", "In", "In", "In", "P", "P", "P", "Al", "P", "Al", "P", "Al", "P", "In", "In", "In", "P", "P", "P", "Al", "P", "Al", "P", "Al", "P", "In", "In", "In", "P", "P", "P", "Al", "P", "Al", "P", "Al", "P", "In", "In", "In", "P", "P", "P", "Al", "P", "Al", "P", "Al", "P", "P", "P", "P", "In", "In", "In", "Al", "Al", "Al", "P", "P", "P", "P", "P", "P", "In", "In", "In", "In", "In", "In", "In", "In", "In", "In", "In", "In", "In", "In", "In", "In", "In", "In", "In", "In", "In", "In", "In", "In", "In", "In", "In", "In"], "cartesian_positions_angstrom": [[-0.703, 7.453, -17.569], [-6.633, 6.833, -17.897], [2.148, 6.301, -17.573], [-4.684, 9.246, -16.698], [0.022, 3.992, -16.948], [-2.841, 5.002, -16.437], [-5.948, 4.49, -15.778], [-2.046, 2.336, -15.049], [1.4, 1.997, -14.877], [-1.636, 7.38, -14.746], [0.427, 5.385, -14.204], [3.489, 5.482, -14.245], [-4.197, 6.111, -13.895], [-2.011, 2.87, -12.202], [-1.978, 8.541, -12.127], [-5.985, 8.408, -12.058], [-4.028, 10.031, -11.978], [0.054, 4.311, -11.896], [-4.009, 4.436, -11.943], [2.001, 7.016, -10.126], [-1.995, 6.994, -10.076], [-6.02, 6.925, -10.012], [-4.045, 11.37, -10.022], [0.014, 5.7, -9.994], [-3.99, 5.682, -9.955], [-1.991, 2.822, -8.062], [-2.006, 8.531, -8.048], [-6.023, 8.532, -8.038], [-4.018, 10.082, -8.018], [0.003, 4.396, -8.006], [-3.996, 4.371, -7.987], [-4.012, 5.692, -6.018], [-2.006, 6.986, -6.018], [-8.024, 5.692, -6.018], [-6.018, 6.986, -6.018], [0.0, 5.692, -6.018], [2.006, 6.986, -6.018], [-2.006, 8.538, -4.012], [2.006, 2.846, -4.012], [-2.006, 2.846, -4.012], [-4.012, 4.398, -4.012], [-4.012, 10.09, -4.012], [0.0, 4.398, -4.012], [-4.012, 5.692, -2.006], [-2.006, 6.986, -2.006], [-8.024, 5.692, -2.006], [-6.018, 6.986, -2.006], [0.0, 5.692, -2.006], [2.006, 6.986, -2.006], [-2.006, 8.538, 0.0], [2.006, 2.846, 0.0], [-2.006, 2.846, 0.0], [-4.012, 4.398, 0.0], [-4.012, 10.09, 0.0], [0.0, 4.398, 0.0], [-4.012, 5.692, 2.006], [-2.006, 6.986, 2.006], [-8.024, 5.692, 2.006], [-6.018, 6.986, 2.006], [0.0, 5.692, 2.006], [2.006, 6.986, 2.006], [-2.006, 8.538, 4.012], [2.006, 2.846, 4.012], [-2.006, 2.846, 4.012], [-4.012, 4.398, 4.012], [-4.012, 10.09, 4.012], [0.0, 4.398, 4.012], [-4.012, 5.692, 6.018], [-2.006, 6.986, 6.018], [-8.024, 5.692, 6.018], [-6.018, 6.986, 6.018], [0.0, 5.692, 6.018], [2.006, 6.986, 6.018], [-4.013, 10.054, 7.982], [-0.021, 4.386, 8.026], [-4.019, 4.383, 7.99], [-2.02, 2.827, 8.045], [-6.038, 8.526, 8.047], [-2.004, 8.514, 8.054], [-4.016, 11.358, 9.951], [-0.046, 5.648, 10.051], [-4.02, 5.69, 9.963], [1.981, 6.912, 10.023], [-6.034, 6.973, 10.064], [-2.022, 6.988, 10.1], [-4.068, 10.061, 11.912], [-3.992, 4.304, 11.857], [-0.056, 4.356, 12.048], [-2.002, 2.726, 12.05], [-6.072, 8.5, 12.12], [-2.056, 8.545, 12.147], [-0.121, 0.218, 13.941], [-0.684, 5.066, 14.524], [-3.658, 5.767, 13.924], [-5.841, 7.401, 14.789], [1.427, 7.398, 14.735], [-1.571, 7.953, 14.951], [2.047, 4.416, 15.817], [-6.722, 4.681, 16.369], [0.631, 9.896, 16.462], [-0.281, 4.315, 17.698], [-1.916, 6.945, 17.693], [2.076, 7.195, 17.622], [-4.895, 7.118, 17.594], [-5.799, 4.555, 19.326], [-2.81, 7.578, 20.513], [0.62, 1.739, 19.143], [3.044, 4.351, 18.715], [-2.777, 4.309, 19.662], [0.235, 6.867, 19.929], [-5.587, 7.267, 21.717], [-4.284, 11.213, 21.55], [0.878, 4.216, 21.132], [2.462, 8.233, 22.128], [-3.155, 5.22, 22.655], [-0.656, 7.866, 22.751]]}}, {"contact_face": "(001)", "contact_strains_percent": [1.1, -4.6], "area_angstrom2": 91.3, "formula": "Al24In78P52", "electron_barrier_eV": 1.26, "hole_barrier_eV": 0.98, "interface_energy_J_per_m2": 0.42, "k_mesh": [4, 4, 1], "largest_force_eV_per_angstrom": 0.053, "relaxation_settled": true, "thickest_mixed_layer_angstrom": 0.0, "contact_atoms": 50, "contact_atoms_over_3.6_angstrom_from_the_semiconductors": 36, "structure_from_the_learned_potential": {"lattice_angstrom": [[8.024, 5.692, 0.0], [-8.024, 5.692, 0.0], [-5.521, 0.958, 41.298]], "species": ["In", "In", "In", "In", "In", "In", "In", "In", "In", "In", "In", "In", "In", "In", "In", "In", "In", "In", "In", "In", "P", "P", "P", "P", "P", "P", "P", "P", "Al", "Al", "Al", "Al", "In", "In", "In", "In", "P", "P", "P", "P", "Al", "P", "Al", "P", "Al", "P", "Al", "P", "In", "In", "In", "In", "P", "P", "P", "P", "Al", "P", "Al", "P", "Al", "P", "Al", "P", "In", "In", "In", "In", "P", "P", "P", "P", "Al", "P", "Al", "P", "Al", "P", "Al", "P", "In", "In", "In", "In", "P", "P", "P", "P", "Al", "P", "Al", "P", "Al", "P", "Al", "P", "P", "P", "P", "P", "In", "In", "In", "In", "Al", "Al", "Al", "Al", "P", "P", "P", "P", "P", "P", "P", "P", "In", "In", "In", "In", "In", "In", "In", "In", "In", "In", "In", "In", "In", "In", "In", "In", "In", "In", "In", "In", "In", "In", "In", "In", "In", "In", "In", "In", "In", "In", "In", "In", "In", "In", "In", "In", "In", "In"], "cartesian_positions_angstrom": [[-0.129, 2.468, -17.133], [-0.629, 5.778, -16.972], [-5.456, 5.48, -16.796], [-3.945, 8.224, -16.978], [3.677, 6.996, -16.928], [6.129, 4.866, -16.765], [-2.885, 3.982, -16.2], [0.918, 8.581, -16.691], [2.004, 4.582, -16.032], [-1.768, 7.81, -14.932], [6.132, 7.26, -14.715], [1.8, 1.88, -14.724], [0.185, 10.756, -14.47], [-3.823, 5.847, -13.98], [0.476, 6.171, -13.858], [3.5, 6.218, -13.835], [2.025, 8.324, -12.124], [-1.986, 2.857, -12.153], [2.013, 2.888, -12.073], [-2.027, 8.548, -12.136], [4.007, 4.447, -11.988], [-4.06, 4.316, -11.943], [0.002, 4.451, -11.968], [0.077, 9.981, -11.994], [-2.025, 6.988, -10.098], [6.042, 6.981, -10.109], [-6.009, 6.991, -10.078], [2.018, 6.962, -9.975], [-4.022, 5.675, -10.008], [0.026, 11.374, -10.061], [-0.005, 5.697, -9.975], [4.026, 5.685, -9.981], [-1.999, 8.52, -8.052], [-2.001, 2.816, -8.06], [2.005, 2.844, -8.043], [2.005, 8.56, -8.015], [-3.997, 4.393, -8.01], [-0.004, 10.101, -8.037], [-0.01, 4.385, -8.0], [4.026, 4.381, -7.999], [-4.012, 5.692, -6.018], [2.006, 6.986, -6.018], [-8.024, 5.692, -6.018], [-2.006, 6.986, -6.018], [0.0, 5.692, -6.018], [6.018, 6.986, -6.018], [4.012, 5.692, -6.018], [-6.018, 6.986, -6.018], [2.006, 8.538, -4.012], [-2.006, 8.538, -4.012], [-2.006, 2.846, -4.012], [2.006, 2.846, -4.012], [-4.012, 4.398, -4.012], [0.0, 10.09, -4.012], [0.0, 4.398, -4.012], [4.012, 4.398, -4.012], [-4.012, 5.692, -2.006], [2.006, 6.986, -2.006], [-8.024, 5.692, -2.006], [-2.006, 6.986, -2.006], [0.0, 5.692, -2.006], [6.018, 6.986, -2.006], [4.012, 5.692, -2.006], [-6.018, 6.986, -2.006], [2.006, 8.538, 0.0], [-2.006, 8.538, 0.0], [-2.006, 2.846, 0.0], [2.006, 2.846, 0.0], [-4.012, 4.398, 0.0], [0.0, 10.09, 0.0], [0.0, 4.398, 0.0], [4.012, 4.398, 0.0], [-4.012, 5.692, 2.006], [2.006, 6.986, 2.006], [-8.024, 5.692, 2.006], [-2.006, 6.986, 2.006], [0.0, 5.692, 2.006], [6.018, 6.986, 2.006], [4.012, 5.692, 2.006], [-6.018, 6.986, 2.006], [2.006, 8.538, 4.012], [-2.006, 8.538, 4.012], [-2.006, 2.846, 4.012], [2.006, 2.846, 4.012], [-4.012, 4.398, 4.012], [0.0, 10.09, 4.012], [0.0, 4.398, 4.012], [4.012, 4.398, 4.012], [-4.012, 5.692, 6.018], [2.006, 6.986, 6.018], [-8.024, 5.692, 6.018], [-2.006, 6.986, 6.018], [0.0, 5.692, 6.018], [6.018, 6.986, 6.018], [4.012, 5.692, 6.018], [-6.018, 6.986, 6.018], [0.002, 10.068, 7.997], [3.994, 4.381, 7.997], [-4.025, 4.401, 8.03], [0.008, 4.386, 8.002], [-2.014, 2.862, 8.02], [-2.017, 8.528, 8.049], [2.001, 8.514, 8.057], [2.005, 2.811, 8.063], [-0.005, 11.372, 9.978], [3.989, 5.684, 9.978], [-3.996, 5.668, 10.054], [-0.023, 5.663, 10.004], [6.007, 6.953, 9.977], [-2.008, 6.98, 10.084], [-6.005, 6.962, 10.1], [1.972, 6.981, 10.105], [-3.956, 4.277, 11.988], [3.987, 4.417, 11.96], [-0.074, 4.295, 11.931], [-0.032, 10.133, 11.982], [1.956, 8.545, 12.142], [-2.017, 8.559, 12.088], [1.996, 2.828, 12.142], [-2.015, 2.61, 12.138], [4.444, 6.122, 13.86], [7.454, 6.193, 13.839], [0.182, 5.813, 13.972], [-3.823, 5.168, 14.418], [-2.144, 7.588, 14.767], [2.241, 7.776, 14.922], [-6.005, 7.276, 14.714], [6.002, 4.604, 16.064], [-3.238, 3.011, 16.642], [1.175, 4.037, 16.235], [-5.96, 4.944, 16.703], [-0.556, 1.52, 16.888], [3.403, 5.82, 17.073], [0.115, 8.237, 16.964], [-1.396, 5.48, 16.876], [-4.173, 8.151, 17.077], [5.199, 6.592, 19.551], [-1.063, 3.454, 19.522], [0.8, 5.903, 19.293], [-0.355, 10.487, 19.062], [1.581, 1.608, 19.236], [3.388, 4.062, 19.828], [2.559, 8.39, 19.184], [-3.775, 5.348, 18.995], [-1.954, 7.813, 19.422], [5.746, 4.298, 21.942], [-0.587, 1.125, 22.234], [1.14, 3.623, 22.034], [0.291, 8.04, 21.862], [-6.116, 4.949, 21.369], [-4.189, 7.322, 21.987], [2.864, 6.22, 22.3], [-3.452, 3.097, 21.794], [-1.618, 5.597, 21.96]]}, "structure_relaxed_in_r2scan": {"lattice_angstrom": [[8.024, 5.692, 0.0], [-8.024, 5.692, 0.0], [-5.316, 0.712, 41.55]], "species": ["In", "In", "In", "In", "In", "In", "In", "In", "In", "In", "In", "In", "In", "In", "In", "In", "In", "In", "In", "In", "P", "P", "P", "P", "P", "P", "P", "P", "Al", "Al", "Al", "Al", "In", "In", "In", "In", "P", "P", "P", "P", "Al", "P", "Al", "P", "Al", "P", "Al", "P", "In", "In", "In", "In", "P", "P", "P", "P", "Al", "P", "Al", "P", "Al", "P", "Al", "P", "In", "In", "In", "In", "P", "P", "P", "P", "Al", "P", "Al", "P", "Al", "P", "Al", "P", "In", "In", "In", "In", "P", "P", "P", "P", "Al", "P", "Al", "P", "Al", "P", "Al", "P", "P", "P", "P", "P", "In", "In", "In", "In", "Al", "Al", "Al", "Al", "P", "P", "P", "P", "P", "P", "P", "P", "In", "In", "In", "In", "In", "In", "In", "In", "In", "In", "In", "In", "In", "In", "In", "In", "In", "In", "In", "In", "In", "In", "In", "In", "In", "In", "In", "In", "In", "In", "In", "In", "In", "In", "In", "In", "In", "In"], "cartesian_positions_angstrom": [[-0.194, 2.591, -17.388], [-0.606, 5.776, -17.1], [-5.606, 5.427, -16.688], [-4.073, 8.211, -16.897], [3.596, 7.283, -16.777], [6.063, 5.028, -16.779], [-2.914, 4.204, -16.124], [0.515, 8.691, -17.071], [1.971, 4.637, -15.999], [-1.768, 7.789, -14.989], [6.244, 7.424, -14.796], [1.61, 1.912, -14.766], [0.109, 10.694, -14.453], [-3.942, 5.994, -13.872], [0.475, 6.187, -13.84], [3.578, 6.19, -13.835], [2.056, 8.287, -12.159], [-1.965, 2.871, -12.156], [2.039, 2.837, -12.078], [-1.994, 8.497, -12.134], [4.041, 4.399, -11.995], [-4.055, 4.304, -11.942], [0.04, 4.424, -11.969], [0.098, 9.944, -11.98], [-2.008, 6.956, -10.086], [6.053, 6.971, -10.128], [-5.994, 6.975, -10.064], [2.035, 6.946, -9.987], [-4.011, 5.647, -9.99], [0.037, 11.362, -10.053], [0.019, 5.674, -9.973], [4.042, 5.662, -9.992], [-1.99, 8.512, -8.057], [-1.991, 2.803, -8.069], [2.018, 2.838, -8.042], [2.012, 8.543, -8.028], [-3.99, 4.373, -7.994], [0.003, 10.089, -8.031], [-0.001, 4.372, -7.994], [4.036, 4.375, -8.0], [-4.012, 5.692, -6.018], [2.006, 6.986, -6.018], [-8.024, 5.692, -6.018], [-2.006, 6.986, -6.018], [0.0, 5.692, -6.018], [6.018, 6.986, -6.018], [4.012, 5.692, -6.018], [-6.018, 6.986, -6.018], [2.006, 8.538, -4.012], [-2.006, 8.538, -4.012], [-2.006, 2.846, -4.012], [2.006, 2.846, -4.012], [-4.012, 4.398, -4.012], [0.0, 10.09, -4.012], [0.0, 4.398, -4.012], [4.012, 4.398, -4.012], [-4.012, 5.692, -2.006], [2.006, 6.986, -2.006], [-8.024, 5.692, -2.006], [-2.006, 6.986, -2.006], [0.0, 5.692, -2.006], [6.018, 6.986, -2.006], [4.012, 5.692, -2.006], [-6.018, 6.986, -2.006], [2.006, 8.538, 0.0], [-2.006, 8.538, 0.0], [-2.006, 2.846, 0.0], [2.006, 2.846, 0.0], [-4.012, 4.398, 0.0], [0.0, 10.09, 0.0], [0.0, 4.398, 0.0], [4.012, 4.398, 0.0], [-4.012, 5.692, 2.006], [2.006, 6.986, 2.006], [-8.024, 5.692, 2.006], [-2.006, 6.986, 2.006], [0.0, 5.692, 2.006], [6.018, 6.986, 2.006], [4.012, 5.692, 2.006], [-6.018, 6.986, 2.006], [2.006, 8.538, 4.012], [-2.006, 8.538, 4.012], [-2.006, 2.846, 4.012], [2.006, 2.846, 4.012], [-4.012, 4.398, 4.012], [0.0, 10.09, 4.012], [0.0, 4.398, 4.012], [4.012, 4.398, 4.012], [-4.012, 5.692, 6.018], [2.006, 6.986, 6.018], [-8.024, 5.692, 6.018], [-2.006, 6.986, 6.018], [0.0, 5.692, 6.018], [6.018, 6.986, 6.018], [4.012, 5.692, 6.018], [-6.018, 6.986, 6.018], [-0.003, 10.063, 7.998], [3.993, 4.366, 7.981], [-4.025, 4.397, 8.028], [0.004, 4.37, 7.983], [-2.019, 2.854, 8.021], [-2.017, 8.519, 8.052], [2.002, 8.518, 8.055], [2.003, 2.803, 8.066], [-0.013, 11.358, 9.985], [3.995, 5.676, 9.948], [-4.013, 5.649, 10.062], [-0.022, 5.654, 9.969], [6.004, 6.956, 9.98], [-2.015, 6.962, 10.08], [-6.016, 6.955, 10.107], [1.973, 6.966, 10.08], [-4.002, 4.247, 12.008], [4.0, 4.384, 11.913], [-0.081, 4.266, 11.88], [-0.015, 10.128, 12.004], [1.928, 8.476, 12.162], [-1.999, 8.55, 12.074], [2.006, 2.828, 12.139], [-2.033, 2.609, 12.155], [4.433, 6.077, 13.81], [7.46, 6.242, 13.81], [0.052, 5.903, 13.814], [-4.026, 5.262, 14.386], [-2.232, 7.584, 14.795], [2.224, 7.571, 14.933], [-6.056, 7.537, 14.827], [5.967, 4.642, 15.978], [-3.504, 3.115, 16.609], [1.417, 4.509, 16.129], [-5.99, 5.209, 16.884], [-0.596, 1.748, 16.755], [3.739, 5.958, 17.541], [0.099, 8.227, 16.896], [-1.427, 5.441, 16.778], [-4.155, 8.242, 17.264], [5.425, 6.456, 20.241], [-1.067, 3.398, 19.393], [0.864, 5.807, 19.102], [-0.541, 10.542, 18.723], [1.552, 1.544, 19.427], [3.429, 4.035, 20.011], [2.438, 8.48, 19.231], [-3.611, 5.346, 19.148], [-1.761, 7.798, 19.607], [6.028, 4.129, 22.294], [-0.488, 1.188, 22.539], [0.88, 3.948, 21.945], [0.439, 7.753, 21.844], [-6.32, 4.926, 21.479], [-4.133, 7.275, 21.986], [3.112, 6.266, 22.478], [-3.463, 3.352, 21.714], [-1.706, 5.591, 22.762]]}}], "notes_on_the_results": {"notes": ["in cells 1 and 3 the thin contact has sheared, changed its structure or lost its order, as most atoms in its middle have left its crystal's sites, and the interface energy includes what that gained", "the learned potential has this contact's own cell up to 4% from r²SCAN's, so its choice of cells, and the strain energy that the interface energy rests on, are less sure"]}, "run_times": ["structure search with the learned potential PET-MAD, 8 runs (74 to 156 atoms): 348 to 718 s each on 16 vCPUs (AMD EPYC).", "r²SCAN relaxation in our DFT code, 4 runs (114 to 154 atoms): 136 to 438 s each on 16 vCPUs (AMD EPYC, Intel Xeon).", "r²SCAN single point in our DFT code (114 atoms): 626 s on 16 vCPUs (Intel Xeon).", "r²SCAN single point in our DFT code, 2 runs (116 to 145 atoms): 113 to 631 s each on 16 vCPUs (AMD EPYC, Intel Xeon).", "r²SCAN single point in our DFT code (154 atoms): 151 s on 60 vCPUs (Intel Xeon)."]}